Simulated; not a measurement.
{"formula": "Ba2CdUS5", "space_group": "Cmc2_1", "property": "band gap", "method": {"name": "HSE06, without phonons or spin–orbit coupling", "program": "dft", "known_error": "We have no test on such magnets, and in our tests on four magnetic dioxides of actinides HSE06 missed the measured gap by 0.3 eV on average."}, "notes": ["The least direct gap is taken within one spin.", "Spin–orbit coupling, which is left out, splits a partly filled f shell, and may change this gap markedly.", "Coordinates of k are in the reciprocal axes of the conventional cell.", "The remaining notes are on the crystal's structure and ground state.", "A partly filled 5f shell has several states in r²SCAN, and a calculation can end in one that is up to 0.1 eV per atom above the lowest, with another gap and another ranking of the magnetic orders.", "The ground state's moments on uranium are the spins alone, without the orbital moments that spin–orbit coupling brings. The real moments on uranium, and their order, may be quite different, or they may vanish.", "r²SCAN puts the filled 5f levels of uranium too high and the empty ones too low, so the real gap may be much wider than r²SCAN's.", "r²SCAN+rVV10 can choose the wrong magnetic order, or give one to a crystal that really has none."], "caution": "The crystal's structure or ground state is in some doubt; see the notes after the results.", "values": {"band_gap_eV": 2.28, "gap_type": "indirect, but nearly direct", "valence_top_at": "Γ", "conduction_bottom_at": "zone-boundary point k = (0, 1, 0)", "least_direct_gap_eV": 2.3, "least_direct_gap_at": "zone-boundary point k = (0, 1, 0)", "band_gap_with_spin_orbit_eV": null}, "structure": {"cell": {"a": 4.196, "b": 17.789, "c": 12.864}, "sites": [["Ba", "4a", 0, 0.1093, 0], ["Ba", "4a", 0, 0.1286, 0.3771], ["Cd", "4a", 0, 0.4578, 0.2377], ["U", "4a", 0, 0.2073, 0.673], ["S", "4a", 0, 0.0569, 0.6315], ["S", "4a", 0, 0.2867, 0.0358], ["S", "4a", 0, 0.3079, 0.3131], ["S", "4a", 0, 0.3553, 0.685], ["S", "4a", 0, 0.4952, 0.9159]], "relaxed_in": "r²SCAN+rVV10", "starting_structure": "a calculated one from the Alexandria database"}, "ground_state": {"method": "r²SCAN+rVV10", "program": "dft", "energy_above_hull_meV_per_atom": 2, "band_gap_eV": 0.56, "band_gap_with_spin_orbit_eV": 0.39, "magnetic_order": "ferromagnetic", "kind_of_order_is_decided_in_this_method": false}, "notes_on_the_results": {"notes": ["Both edges belong to the majority spin.", "HSE06 was started in more than one way, since it can stay in whichever state of an open shell it begins with.", "The run that is given began from a filling of the orbitals that a search in PBEsol+U had found, with a U on the d or f orbitals in its semilocal first stage alone.", "It ends 1.0 meV per atom below the state that HSE06 reaches from r²SCAN+rVV10's moments alone, on the same structure.", "Its run allowed the orbitals less symmetry than the structure, which wasn't relaxed in that state.", "If they have broken that symmetry, a distortion would probably widen the gap, and an edge may lie at only some of the k-points that the structure makes equivalent.", "HSE06's band edges weren't sought beyond its k-mesh and the semilocal bands' valleys, so the gap may be narrower.", "Another state of the electrons lies only 1.0 meV per atom above this one in HSE06, and has a gap of about 2.1 eV, so the result hangs on a very small difference in energy.", "HSE06 with spin–orbit coupling isn't set up here for magnets. The change that the coupling makes in r²SCAN+rVV10 would leave a gap of 2.11 eV, but what it does to this partly filled shell there needn't hold in HSE06.", "The remaining notes are on the crystal's structure and ground state.", "The magnetic order is undecided, since the lowest states are too close to rank with confidence."]}, "run_times": {"this_property": ["HSE06 single point with band energies (18 atoms, 20 k-points, bands at 5 k-points, spin-polarised): 40 min on 16 vCPUs (Intel Xeon).", "HSE06 single point with band energies, 2 runs (18 atoms, 20 k-points, spin-polarised): 15 min (bands at 5 k-points) and 20 min (bands at 2 k-points) on 32 vCPUs (Intel Xeon).", "PBEsol+U single point, 2 runs (18 atoms, 10 k-points, spin-polarised): 45 s to 6.7 min each on 4 vCPUs (Intel Xeon).", "PBEsol+U search for the lowest filling of the orbitals (18 atoms, 10 k-points, spin-polarised, light settings): 15 min on 4 vCPUs (Intel Xeon).", "Together these used 31 vCPU-hours."]}}